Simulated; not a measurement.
{"property": "XPS core-level shifts at a defect", "host": "crystalline InGaZnO₄, with Ga and Zn ordered in rows", "formula": "InGaZnO4", "space_group": "P2/m", "defect": "Ga on a site of Zn next to Mg on a site of Zn", "symbol": "Ga_Zn–Mg_Zn(+1)", "charge": 1, "series": ["Core-level shifts of Mg in crystalline InGaZnO₄, with Ga and Zn ordered in rows", "Core-level shifts of the host's atoms around a guest on a site of Zn next to Ga on a site of Zn in crystalline InGaZnO₄, with Ga and Zn ordered in rows"], "method": "Every value is calculated by DFT, and not measured, in the plane-wave PAW program VASP 6.6.1. The cell has 168 sites, on a lattice from r²SCAN in our DFT code, with one mean-value k-point, a cutoff of 410 eV, a finer grid for the density than usual and the PAW files Ga_d_GW, In_d, Mg_GW, O and Zn. The start is the lowest state of this charge in an earlier search of many sites, shapes and spins, in r²SCAN and HSE06. Its relaxation is in the meta-GGA r²SCAN, as a closed shell. That state's bonds, charges and core levels are used to choose at most three atoms, within 5.5 Å of the defect. On that structure, r²SCAN, the screened hybrid HSE06 and the GGA PBEsol give each one's binding energy as the difference of two total energies (ΔSCF), without and with a whole core hole. Its electron leaves the cell, the valence electrons relax, and the atoms and the other core electrons are held. The hole has no spin, and there is no spin–orbit coupling. Such an energy holds a constant of the PAW file, so only its shift is given, from a reference in the same supercell. Our own code aligns each cell with the perfect one by its far atoms' core levels, and takes out the potential of a charged defect's images, as Kumagai and Oba's point charges (Phys. Rev. B 89, 195205) in the crystal's calculated static permittivity. Bader charges are from critic2, with the smooth valence density summed in the whole density's basins, so they can differ from all-electron ones. The warm-ups start from neutral atoms' density, which in a charged cell draws a harmless warning from VASP's mixer (BRMIX).", "definitions": "A positive shift is to a higher binding energy. It's that between two peaks of one sample, with one Fermi level, in the limit of few defects. A defect that moves the Fermi level also moves all the peaks together, which isn't counted. A charged defect's own potential is counted, with no screening by free carriers or by a nearby defect of the other sign. The initial-state part is from the Kohn–Sham core level in the ground state, and the screening part is the rest, which is negative where the electrons screen the hole better than at the reference. The final state is the one that an SCF with a closed shell reached, and there are no satellites, widths or intensities. Few atoms lie beside a dilute defect, so a shift doesn't show that its peak could be seen. A small v is a vacancy.", "lab_check": "This method missed its lab check, whose mark was a mean miss of 25%. On 36 shifts of a host's atom with one or two known bonds changed, r²SCAN's mean miss was 0.63 eV, or 56% of the measured shifts' mean size (59% in HSE06 and 52% in PBEsol). Of the 34 that were measured at 0.3 eV or more, it gave 33 the right sign and 1 almost no shift, but it gave the smaller shift of Si–H in silicon the wrong sign. All are lines of O, C, Si, Ge or As, so no metal's line was checked, and none was measured at a lone defect in a bulk crystal. They are of the same bond at a surface, at an interface or in a film, where its strain, screening and charge differ. Our shift was too large in 13 of the 14 where our defect was charged (mostly O–H), and too small in 15 of the 22 where it was neutral. On 6 shifts between two forms of a guest, mostly in heavily doped or implanted samples, r²SCAN's mean miss was 2.55 eV (89%), with every sign right. Most of that miss is from two shifts in SiO₂ between forms of opposite charge, which it made about 2.5 times too large.", "known_error": "In our tests in r²SCAN, a cell about twice as large moved 35 shifts at 16 charged defects by a mean 0.02 eV (1.5% of their mean size) and at most 0.08, and 12 shifts at 6 neutral ones by a mean 0.04 eV (6%) and at most 0.15, at a deep defect in silicon. A cutoff of 600 eV with harder PAW files for the light elements moved 20 shifts by a mean 0.01 eV (0.7%). Like atoms' core levels in the perfect cells differ by up to 0.04 eV, and mostly by under 0.01, so a shift of under 0.1 eV means little. Searching 61 defects again, with three times the random moves, found a lower state at 7 of their 183 stable charges (4%).", "notes": ["In our test on one pair of gas molecules, the frozen core of this PAW file for Mg made the Mg 2p shift 13% larger than all-electron ΔSCF's in PySCF."], "lines": [{"line": "Mg 2p", "atom": "Mg2", "which": "the defect's own Mg", "neighbours_in_r²SCAN": "5 O at 1.96 to 2.20 Å", "Bader_charge_in_r²SCAN_e": 1.67, "against": "the line of Mg_Zn(0) in the same crystal", "shift_eV": {"r²SCAN": 0.36, "HSE06": 0.37, "PBEsol": 0.35}, "agreement_between_methods": "The three methods agree on the sign. They span 0.02 eV, or 6% of their mean size.", "parts_in_r²SCAN_eV": {"initial_state": 0.36, "screening": 0.0}, "alignment_and_images_included_in_r²SCAN_eV": 0.31, "reference_sites_in_r²SCAN": [{"neighbours": "5 O at 1.97 to 2.21 Å", "Bader_charge_e": 1.67}]}, {"line": "Ga 2p", "atom": "Ga1", "which": "part of the defect itself, on no site of Ga's own or sharing one", "neighbours_in_r²SCAN": "5 O at 1.86 to 2.25 Å", "Bader_charge_in_r²SCAN_e": 1.93, "against": "the line of Ga in the perfect crystal", "shift_eV": {"r²SCAN": 0.63, "HSE06": 0.64, "PBEsol": 0.59}, "agreement_between_methods": "The three methods agree on the sign. They span 0.05 eV, or 8% of their mean size.", "parts_in_r²SCAN_eV": {"initial_state": 0.61, "screening": 0.02}, "alignment_and_images_included_in_r²SCAN_eV": 0.32, "reference_sites_in_r²SCAN": [{"neighbours": "5 O at 1.88 to 2.15 Å", "Bader_charge_e": 1.93}]}, {"line": "O 1s", "atom": "O3", "which": "the O whose bonds the defect changes most, or one of several such, which is on or near a site of its own, 1.9 Å from the nearest part of the defect", "neighbours_in_r²SCAN": "3 Ga at 1.86 to 2.37 Å and 1 Mg at 1.99 Å", "Bader_charge_in_r²SCAN_e": -1.38, "against": "the line of O on the same kind of site in the perfect crystal", "shift_eV": {"r²SCAN": 0.65, "HSE06": 0.68, "PBEsol": 0.59}, "shift_from_the_mean_line_of_all_its_sites_eV": {"r²SCAN": 0.73, "HSE06": 0.75, "PBEsol": 0.68}, "agreement_between_methods": "The three methods agree on the sign. They span 0.09 eV, or 14% of their mean size.", "parts_in_r²SCAN_eV": {"initial_state": 0.44, "screening": 0.21}, "alignment_and_images_included_in_r²SCAN_eV": 0.32, "reference_sites_in_r²SCAN": [{"is_this_atom's": true, "share": 0.25, "neighbours": "2 Ga at 1.88 to 2.15 Å and 2 Zn at 1.97 to 1.98 Å", "Bader_charge_e": -1.3, "shift_from_the_mean_eV": 0.07}, {"share": 0.25, "neighbours": "2 Ga at 1.89 to 1.90 Å and 2 Zn at 1.99 to 2.34 Å", "Bader_charge_e": -1.3, "shift_from_the_mean_eV": 0.27}, {"share": 0.25, "neighbours": "1 Zn at 1.98 Å and 3 In at 2.15 to 2.17 Å", "Bader_charge_e": -1.28, "shift_from_the_mean_eV": -0.24}, {"share": 0.25, "neighbours": "1 Ga at 1.94 Å and 3 In at 2.21 to 2.23 Å", "Bader_charge_e": -1.3, "shift_from_the_mean_eV": -0.1}]}], "structure_in_r²SCAN": {"shape": "One Ga lies on a 5-fold site of Zn, with 5 O at 1.86 to 2.25 Å. One Mg lies on a 5-fold site of Zn, with 5 O at 1.96 to 2.20 Å. Those two atoms are 3.31 Å apart.", "largest_force_eV_per_Å": 0.03, "triplet_above_the_closed_shell_at_this_structure_and_k_point_eV": 2.59, "nearest_and_most_shifted_atoms": {"columns": "atom, x, y and z (Å from the defect's middle), Bader charge (e), and initial-state shift (eV; Ga 2p, Mg 2p, O 1s and Zn 2p) from its own site in the perfect crystal, or for one of the defect's own atoms from its reference", "rows": ["Ga1 -0.818 1.437 -0.028 +1.93 +0.61", "Mg2 0.818 -1.437 0.029 +1.67 +0.36", "O3 0.796 0.540 0.235 -1.38 +0.44", "O4 -0.782 3.282 0.252 -1.31 +0.65", "O5 -2.445 0.488 0.214 -1.31 +0.77", "O6 -0.862 1.417 -1.936 -1.30 +0.59", "O7 2.520 -2.346 0.358 -1.37 +0.01", "O8 -0.879 -2.420 0.238 -1.37 +0.04", "O9 0.796 -1.447 -1.960 -1.34 +0.01", "O10 0.882 -1.352 2.223 -1.34 +0.48", "O11 -0.757 1.471 2.219 -1.30 +0.80", "Ga12 2.504 -2.352 2.511 +1.92 +0.29", "Zn13 -0.824 -2.375 2.589 +1.33 +0.36", "Ga14 0.840 0.496 2.604 +1.91 +0.56", "Ga15 -0.802 3.345 2.603 +1.91 +0.50", "Zn16 -2.473 0.479 2.633 +1.32 +0.47", "O17 2.409 1.401 2.176 -1.30 +0.48"]}, "references": {"Mg_Zn(0)": "One Mg lies on a 5-fold site of Zn, with 5 O at 1.97 to 2.21 Å."}, "primitive_cell_Å": ["6.6346 0.0248 0.0275", "-1.6479 2.8543 0.0000", "1.6985 0.9806 8.6074"], "supercell_matrix": [[-2, -3, 1], [0, 3, -1], [-1, -3, -1]], "nearest_image_Å": 13.2}, "run_times": ["r²SCAN relaxation in VASP, with core levels and a triplet's single point, 2 runs (168 atoms): 2,080 to 2,142 s each on 16 vCPUs (AMD EPYC).", "r²SCAN relaxation of the perfect cell in VASP, with core levels (168 atoms): 1,183 s on 16 vCPUs (AMD EPYC).", "r²SCAN single point in VASP, and its Bader charges in critic2, 3 runs (168 atoms): 760 to 1,140 s each on 16 vCPUs (AMD EPYC, Intel Xeon).", "r²SCAN single points without a core hole and with each, in VASP, from a semilocal warm-up, 4 runs (168 atoms): 829 to 2,592 s each on 16 vCPUs (AMD EPYC, Intel Xeon).", "HSE06 single point without a core hole, in VASP, from a semilocal warm-up, 3 runs (168 atoms): 2,584 to 3,777 s each on 16 vCPUs (AMD EPYC, Intel Xeon).", "HSE06 single point with a core hole, in VASP, from a semilocal warm-up, 9 runs (168 atoms): 2,634 to 4,374 s each on 16 vCPUs (AMD EPYC, Intel Xeon).", "PBEsol single points without a core hole and with each, in VASP, from a semilocal warm-up, 4 runs (168 atoms): 452 to 3,202 s each on 16 vCPUs (AMD EPYC).", "PBEsol single point without a core hole, in VASP, from a semilocal warm-up (168 atoms): 293 s on 16 vCPUs (AMD EPYC)."]}